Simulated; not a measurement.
{"material": "amorphous InGaZnO₄", "defect": "interstitial N", "method": "These results are calculated by density functional theory, in the hybrid HSE06 unless a key names another functional. The film is modelled by 6 periodic cells, with no surface, which were chosen from 8 for a low energy and a wide gap. First the learned potential PET-MAD-S 1.6 quenched them from the melt at about 60 K/ps, with springs to keep hot anions from pairing. r²SCAN then aged each by keeping whichever of over 100 local disturbances lowered it, and r²SCAN+rVV10 relaxed it to zero stress. Plain r²SCAN then relaxed its atoms once more. Each site is a random hollow of a cell. The film only relaxes about the defect, and isn't melted or annealed with it, so an impurity that was there during growth may be bonded otherwise. The search can move the defect by a bond or more, and to another place at each charge. Our plane-wave PAW DFT code relaxed each charge at fixed volume and spin, first in r²SCAN (500 eV) from distorted starts and from the neighbouring charges' structures, and then in HSE06 (450 eV) from the best of those, at the k-point (¼, ¼, ¼), with Γ too for the band edges. Spin–orbit coupling and zero-point motion are left out. Charged cells have Kumagai and Oba's correction, and vertical levels that of Gake et al., both in our own code, with the film's dielectric constants from perturbation theory in r²SCAN, at Γ in one to three of its cells. A carrier that is trapped away from the defect gets a point charge of its own, even in a neutral cell. Where such a neutral has one pair and no spin, the defect's point charge is shifted by the dipole of the ions' moves. With a distant carrier the correction is rough, and can be off by more than the error stated below.", "known_error": "In our tests, mostly on vacancies, H and main-group guests in oxides and nitrides, a site's thermodynamic level in HSE06 moved by 0.05 eV in VASP at the same structures (root mean square), by 0.2 in a cell four times as large, and by 0.2 with 60% more starts, which moved a mean of six sites by 0.1. Most hardly moved, and a few by 1 eV or more. Those starts moved HSE06's vertical levels by 0.4 eV, and formation energies in both HSE06 and r²SCAN by 0.2, apart from two sites in Si₃N₄. Where we compared them, HSE06's gaps of such cells lay from about 1.5 eV under measured ones (SiO₂ and AlN) to about 1 over (Nb₂O₅), so whether a level near an edge is in a real film's gap isn't settled.", "check_against_measurements": "In HSE06, eleven vertical levels in amorphous oxides were 0.9 eV from measured absorption, photoemission and detrapping energies (root mean square), which misses our bar of 0.6, though an absorption also has the attraction that these leave out. The error in a change was 1.2 eV, against 2.1 for predicting none. HSE06's thermodynamic levels in two silicate glasses failed against redox potentials in melts: under 80% of pairs were in order, and changes were worse than predicting none. A melt compensates each charge and these cells don't, and the errors follow the defect's charge, by about 1 eV for each unit.", "definitions": "A level is the Fermi level at which two relaxed charges are equal in energy, whatever barrier lies between them. A vertical level keeps the atoms of its first charge, and has no attraction between electron and hole. Each method's edges are its own highest filled and lowest empty levels of the same cell with nothing added. They can be tail states, and they and the film's own traps can lie on the miscoordinated atoms that a fast quench leaves. U is the level at which a charge gains an electron less that at which it loses one. It is given only at sites where every carrier is on or beside the defect, so its mean needn't be the difference of the mean levels. A carrier counts as spread if under about half of it lies in a sphere of 15 atoms' volume. So small a cell can't hold a shallow, hydrogen-like state. A state with no unpaired electron is spin-restricted. Some vertical levels' final states were also tried with two unpaired electrons, of parallel or opposed spins, and the lowest that is on or beside the defect counts. Each method has its own state of each charge, which is the lowest that it found before any correction, except that one with a spread carrier has to be 0.7 eV lower to count, and one with a carrier trapped elsewhere 0.5 eV. Charges that weren't tried can be lower, as the film itself can trap further carriers. A bond is any contact within 0.45 Å of the covalent radii's sum that no third atom bridges at over 80°. But two cations, or two anions, that have two N or O neighbours in common count as bonded only if they share a filled orbital near the gap. Formation energies have the Fermi level at the method's own valence edge, and exchange atoms with N₂ molecules. They leave out what the glass itself gained, where undoing the defect shows a gain. An atom's spin or share is that in its Voronoi cell. Where a state lists contacts between the film's cations, two that have an N or O neighbour in common appear only if they share a filled orbital near the gap. A real bond can be missing from that list.", "charges_tried": ["+1", "0", "−1", "−2", "−3"], "site": "4 of 6", "place_angstrom": [2.02, 4.23, 9.87], "the_host_cells_atoms_by_number_of_bonds_in_r2scan": {"Ga": {"4": 9, "5": 5, "6": 1}, "In": {"5": 5, "6": 10}, "O": {"3": 24, "4": 36}, "Zn": {"4": 11, "5": 4}}, "structure_before_relaxing_made_from_the_r2scan_host": {"lattice_angstrom": [[10.903, -0.011, -0.027], [-0.012, 10.698, -0.102], [-0.027, -0.1, 10.955]], "positions_angstrom": {"Ga1": [5.69, 5.49, 4.15], "Ga2": [9.83, 1.01, 4.79], "Ga3": [9.52, 4.23, 11.1], "Ga4": [4.11, -0.54, 3.29], "Ga5": [3.78, 9.61, 0.17], "Ga6": [2.34, 6.7, 9.95], "Ga7": [9.78, 8.36, 5.24], "Ga8": [8.16, 7.44, -0.08], "Ga9": [10.02, 4.22, 5.88], "Ga10": [1.46, 1.82, 6.13], "Ga11": [1.55, 4.39, 7.52], "Ga12": [-0.01, 6.71, 0.47], "Ga13": [7.14, 2.9, 5.71], "Ga14": [5.01, 8.21, 5.47], "Ga15": [5.27, 1.11, 8.09], "In16": [8.59, 1.51, 8.51], "In17": [2.72, 9.09, 8.07], "In18": [6.26, 4.55, 12.26], "In19": [7.21, 10.22, 10.59], "In20": [3.75, 6.66, 1.92], "In21": [1.58, 0.93, 1.96], "In22": [7.14, 10.53, 5.3], "In23": [9.68, 1.56, 0.81], "In24": [7.26, 4.57, 8.95], "In25": [11.16, 9.44, 10.3], "In26": [0.88, 8.36, 2.6], "In27": [9.12, 5.59, 3.28], "In28": [4.13, 5.8, 7.1], "In29": [4.2, 4.17, -1.23], "In30": [3.87, 2.98, 3.33], "O31": [9.85, 7.59, 10.16], "O32": [3.21, 2.49, 10.66], "O33": [10.76, 5.06, 7.33], "O34": [8.02, 0.63, 1.49], "O35": [9.54, 3.87, 1.92], "O36": [7.96, 1.67, 4.49], "O37": [6.08, 3.6, 10.45], "O38": [9.01, 0.54, 6.68], "O39": [3.69, 0.23, 8.37], "O40": [5.23, 7.38, 3.78], "O41": [9.3, 10.7, 9.89], "O42": [10.69, 9.85, 1.39], "O43": [1.63, 2.57, 7.81], "O44": [3.7, 7.79, 6.78], "O45": [4.45, 4.93, 2.85], "O46": [3.91, 9.66, 4.97], "O47": [2.21, 10.51, 0.02], "O48": [7.72, 8.63, 1.25], "O49": [5.56, 3.63, 4.93], "O50": [2.52, 4.99, 6.0], "O51": [9.61, 8.48, 7.1], "O52": [2.04, 9.99, 3.12], "O53": [8.32, 4.37, 5.25], "O54": [5.74, 2.71, 2.07], "O55": [2.07, 6.73, 3.03], "O56": [0.3, 5.04, -0.19], "O57": [-0.04, 4.95, 4.36], "O58": [3.71, 8.11, 9.82], "O59": [3.05, 5.4, 11.16], "O60": [10.59, 1.43, 3.07], "O61": [8.25, 6.23, 7.98], "O62": [0.65, 8.06, 4.85], "O63": [8.11, 5.48, 10.88], "O64": [6.79, 0.59, 8.94], "O65": [1.24, 7.59, 8.7], "O66": [5.65, 6.68, 0.85], "O67": [0.68, 2.01, 0.3], "O68": [3.73, 1.06, 2.41], "O69": [1.96, 3.17, 2.44], "O70": [5.79, 6.15, 5.9], "O71": [6.55, 8.85, 6.33], "O72": [7.79, 3.18, 7.49], "O73": [5.41, 5.67, 8.77], "O74": [10.7, 2.55, 5.58], "O75": [2.7, 5.26, 8.66], "O76": [1.02, 10.36, 8.58], "O77": [4.71, 2.93, 8.02], "O78": [8.9, 2.84, 10.13], "O79": [7.13, 5.43, 2.98], "O80": [0.73, 0.15, 5.84], "O81": [7.06, 8.27, 9.62], "O82": [9.15, 9.87, 4.26], "O83": [2.93, 2.13, 5.09], "O84": [6.08, 10.27, 3.39], "O85": [8.66, 7.05, 4.75], "O86": [10.09, 7.01, 2.05], "O87": [5.94, 1.32, 6.31], "O88": [4.17, 8.82, 1.79], "O89": [1.47, 7.77, 0.44], "O90": [5.23, 10.69, 0.02], "Zn91": [7.69, 8.19, 7.76], "Zn92": [10.29, 6.86, 8.16], "Zn93": [1.55, 6.1, 4.72], "Zn94": [0.2, 3.35, 3.21], "Zn95": [1.78, 3.77, 0.58], "Zn96": [10.51, 10.23, 7.29], "Zn97": [5.43, 7.18, 9.97], "Zn98": [4.33, 2.7, 6.2], "Zn99": [8.96, 9.74, 2.29], "Zn100": [1.98, 9.57, 5.04], "Zn101": [7.74, 6.07, 6.13], "Zn102": [6.83, 1.35, 2.84], "Zn103": [2.18, 1.23, 9.48], "Zn104": [4.72, 1.74, 0.7], "Zn105": [6.16, 8.3, 2.34], "N106": [2.02, 4.23, 9.87]}}, "gap_in_hse06_ev": 2.78, "gap_in_r2scan_ev": 1.63, "levels": [{"charges": "+1/0", "above_valence_edge_in_hse06_ev": 2.36, "below_conduction_edge_in_hse06_ev": 0.43, "above_valence_edge_in_r2scan_ev": 1.53}, {"charges": "0/−1", "above_valence_edge_in_hse06_ev": 2.31, "below_conduction_edge_in_hse06_ev": 0.47, "above_valence_edge_in_r2scan_ev": 1.43}, {"charges": "−1/−2", "above_valence_edge_in_hse06_ev": 3.3, "below_conduction_edge_in_hse06_ev": -0.52, "above_valence_edge_in_r2scan_ev": 2.16, "notes_on_hse06": ["Here it lies above the conduction edge, so charge −2 is at best metastable."]}, {"charges": "−2/−3", "above_valence_edge_in_hse06_ev": 2.9, "below_conduction_edge_in_hse06_ev": -0.12, "above_valence_edge_in_r2scan_ev": 2.08, "notes_on_hse06": ["Here it lies above the conduction edge, so charge −3 is at best metastable."]}, {"charges": "+1/−1", "above_valence_edge_in_hse06_ev": 2.33, "below_conduction_edge_in_hse06_ev": 0.45, "above_valence_edge_in_r2scan_ev": 1.48}, {"charges": "−1/−3", "above_valence_edge_in_hse06_ev": 3.1, "below_conduction_edge_in_hse06_ev": -0.32, "above_valence_edge_in_r2scan_ev": 2.12, "notes_on_hse06": ["Here it lies above the conduction edge, so charge −3 is at best metastable."]}], "vertical_levels": [{"from_charge": "0", "to_charge": "+1", "above_valence_edge_in_hse06_ev": 0.49, "below_conduction_edge_in_hse06_ev": 2.29}, {"from_charge": "−2", "to_charge": "−1", "above_valence_edge_in_hse06_ev": 0.45, "below_conduction_edge_in_hse06_ev": 2.33}, {"from_charge": "−3", "to_charge": "−2", "above_valence_edge_in_hse06_ev": 1.11, "below_conduction_edge_in_hse06_ev": 1.67}], "u_by_charge_in_hse06_ev": {"0": -0.05, "−1": 0.99, "−2": -0.4}, "gained_by_the_glass_itself_in_hse06_ev": 0.37, "gained_by_the_glass_itself_in_r2scan_ev": 0.41, "states_in_hse06": [{"charge": "+1", "unpaired_electrons": 2, "carriers": "on or beside the defect", "lowest_of_the_charges_tried_at_fermi_levels": "below 2.33 eV", "formation_energy_in_hse06_ev": 0.85, "formation_energy_in_r2scan_ev": 1.52, "correction_included_in_hse06_ev": 0.23, "bonds_of_the_added_N": "O at 1.24, Zn at 2.23, Zn at 2.25 Å", "new_bonds_between_anions": ["O67–N106 at 1.24 Å"], "atoms_with_most_spin": [{"atom": "N106", "spin": 1.22}, {"atom": "O67", "spin": 0.56, "from_the_added_atom_angstrom": 1.2, "bonds": "N at 1.24, In at 2.31 Å"}], "other_minima": [{"uncorrected_energy_over_this_in_hse06_ev": 0.43, "unpaired_electrons": 0}], "unpaired_electrons_tried_in_either_method": [0, 2], "starts": {"HSE06": 2, "r²SCAN": 22}, "largest_force_ev_per_angstrom": 0.033, "relaxed_positions_of_atoms_that_moved_over_0.15_angstrom": {"Ga2": [9.83, 0.92, 5.06], "Ga3": [9.48, 4.12, 10.99], "Ga4": [4.02, -0.76, 3.4], "Ga5": [3.78, 9.79, 0.28], "Ga10": [1.3, 1.77, 6.41], "Ga13": [6.96, 2.84, 5.58], "Ga15": [5.18, 1.32, 7.84], "In16": [8.42, 1.63, 8.39], "In18": [6.45, 4.67, 12.19], "In19": [7.37, 10.25, 10.43], "In21": [1.29, 0.83, 2.06], "In23": [8.58, 2.16, 2.51], "In29": [4.2, 4.27, -1.34], "In30": [4.22, 2.83, 2.92], "O32": [3.47, 2.54, 10.63], "O35": [9.05, 3.98, 1.81], "O38": [8.83, 0.45, 6.69], "O40": [4.98, 7.27, 3.82], "O41": [9.21, 10.57, 9.43], "O43": [1.71, 2.69, 7.92], "O44": [3.78, 7.84, 6.9], "O45": [4.57, 4.82, 2.58], "O47": [2.21, 10.72, 0.16], "O49": [5.4, 3.55, 4.71], "O53": [8.3, 4.32, 5.06], "O54": [6.23, 2.62, 1.88], "O56": [0.27, 5.01, 0.04], "O57": [0.04, 4.78, 4.37], "O58": [3.69, 8.29, 9.9], "O60": [10.55, 1.61, 3.37], "O64": [6.52, 1.05, 9.14], "O67": [-0.07, 1.8, 0.45], "O68": [4.18, 0.87, 2.62], "O69": [2.09, 2.86, 2.26], "O70": [5.8, 5.99, 5.86], "O72": [7.55, 3.23, 7.29], "O74": [10.51, 2.48, 6.0], "O77": [4.57, 3.12, 7.74], "O78": [8.87, 3.25, 9.58], "O79": [7.1, 5.73, 2.96], "O80": [0.6, 0.12, 6.03], "O83": [2.4, 2.31, 5.03], "O84": [6.1, 9.8, 3.43], "O85": [8.81, 6.97, 4.8], "O87": [5.95, 1.24, 6.16], "O88": [3.99, 8.79, 1.81], "O90": [5.41, 10.69, 0.2], "Zn94": [0.96, 3.16, 3.83], "Zn95": [1.97, 3.9, 0.59], "Zn96": [10.3, 10.2, 7.62], "Zn98": [3.85, 3.18, 5.94], "Zn100": [1.88, 9.63, 5.13], "Zn102": [6.13, 0.53, 2.17], "Zn103": [2.32, 1.31, 9.48], "Zn104": [5.43, 1.98, -0.05], "Zn105": [6.31, 7.98, 2.42], "N106": [0.62, 2.27, 10.56]}}, {"charge": "0", "unpaired_electrons": 1, "carriers": "on or beside the defect", "formation_energy_in_hse06_ev": 3.21, "formation_energy_in_r2scan_ev": 3.05, "bonds_of_the_added_N": "O at 1.32, Ga at 1.92, Zn at 1.97 Å", "new_bonds_between_anions": ["O67–N106 at 1.32 Å"], "atoms_with_most_spin": [{"atom": "N106", "spin": 0.67}, {"atom": "O67", "spin": 0.27, "from_the_added_atom_angstrom": 1.3, "bonds": "N at 1.32, In at 2.21, In at 2.42 Å"}], "unpaired_electrons_tried_in_either_method": [1, 3], "starts": {"HSE06": 1, "r²SCAN": 28}, "largest_force_ev_per_angstrom": 0.04, "relaxed_positions_of_atoms_that_moved_over_0.15_angstrom": {"Ga2": [9.83, 0.92, 5.13], "Ga3": [9.76, 4.12, 10.87], "Ga4": [4.09, -0.77, 3.43], "Ga5": [3.84, 9.84, 0.3], "Ga6": [1.88, 6.47, 10.02], "Ga8": [7.98, 7.53, -0.19], "Ga10": [1.27, 1.69, 6.59], "Ga12": [-0.33, 6.98, 0.47], "Ga13": [7.02, 2.84, 5.52], "Ga15": [5.17, 1.29, 7.81], "In16": [8.41, 1.71, 8.36], "In17": [2.7, 9.06, 8.22], "In18": [6.62, 4.67, 12.18], "In19": [7.39, 10.31, 10.43], "In21": [1.43, 0.86, 2.15], "In23": [8.99, 2.13, 2.4], "In24": [7.34, 4.68, 8.87], "In25": [11.09, 9.68, 10.48], "In26": [1.02, 8.29, 2.62], "In29": [4.22, 4.29, -1.33], "In30": [4.38, 2.86, 2.92], "O31": [9.68, 7.98, 10.2], "O32": [3.51, 2.51, 10.62], "O33": [10.8, 5.13, 7.19], "O35": [8.98, 4.06, 1.72], "O36": [8.06, 1.66, 4.37], "O37": [6.09, 3.75, 10.37], "O38": [8.8, 0.44, 6.72], "O40": [4.99, 7.32, 3.85], "O41": [9.23, 10.74, 9.45], "O42": [10.79, 9.88, 1.58], "O43": [1.59, 2.63, 8.11], "O45": [4.62, 4.88, 2.59], "O46": [3.86, 9.66, 5.12], "O47": [2.26, 10.81, 0.2], "O49": [5.43, 3.57, 4.72], "O53": [8.33, 4.32, 5.04], "O54": [6.19, 2.66, 1.81], "O56": [0.15, 5.57, -0.56], "O57": [0.07, 4.74, 4.36], "O58": [3.7, 8.42, 9.94], "O60": [10.71, 1.6, 3.54], "O63": [8.18, 5.63, 10.82], "O64": [6.52, 1.08, 9.12], "O67": [-0.05, 1.91, 0.9], "O68": [4.23, 0.87, 2.67], "O69": [2.28, 2.85, 2.46], "O70": [5.79, 6.0, 5.87], "O72": [7.52, 3.29, 7.26], "O74": [10.49, 2.46, 6.13], "O76": [1.05, 10.39, 8.75], "O77": [4.52, 3.08, 7.77], "O78": [8.86, 3.33, 9.53], "O79": [7.12, 5.81, 2.97], "O80": [0.58, 0.05, 6.12], "O81": [6.95, 8.41, 9.51], "O83": [2.39, 2.22, 5.24], "O84": [6.14, 9.84, 3.44], "O85": [8.89, 6.93, 4.85], "O87": [5.97, 1.27, 6.14], "O89": [1.33, 7.86, 0.43], "O90": [5.46, 10.76, 0.24], "Zn94": [1.12, 3.14, 4.0], "Zn95": [2.15, 3.71, 0.7], "Zn96": [10.26, 10.19, 7.69], "Zn97": [5.27, 7.35, 9.93], "Zn98": [3.91, 3.13, 5.94], "Zn100": [1.92, 9.64, 5.17], "Zn102": [6.22, 0.61, 2.22], "Zn103": [2.44, 1.26, 9.48], "Zn104": [5.49, 2.02, -0.05], "Zn105": [6.28, 8.01, 2.42], "N106": [0.31, 2.95, 11.31]}}, {"charge": "−1", "unpaired_electrons": 0, "carriers": "on or beside the defect", "lowest_of_the_charges_tried_at_fermi_levels": "above 2.33 eV", "formation_energy_in_hse06_ev": 5.52, "formation_energy_in_r2scan_ev": 4.48, "correction_included_in_hse06_ev": 0.0, "bonds_of_the_added_N": "O at 1.45, Ga at 1.90, Ga at 1.95, Zn at 2.01 Å", "new_bonds_between_anions": ["O56–N106 at 1.45 Å"], "unpaired_electrons_tried_in_either_method": [0, 2], "starts": {"HSE06": 1, "r²SCAN": 26}, "largest_force_ev_per_angstrom": 0.014, "relaxed_positions_of_atoms_that_moved_over_0.15_angstrom": {"Ga1": [5.46, 5.42, 4.15], "Ga2": [9.86, 0.92, 5.17], "Ga3": [9.96, 3.28, 11.07], "Ga4": [4.04, -0.82, 3.45], "Ga5": [3.76, 9.85, 0.29], "Ga6": [1.99, 6.79, 10.07], "Ga8": [7.55, 7.5, 0.07], "Ga10": [1.28, 1.69, 6.66], "Ga11": [1.05, 4.1, 8.61], "Ga12": [-0.76, 6.8, 0.36], "Ga13": [7.04, 2.87, 5.56], "Ga14": [4.99, 8.13, 5.61], "Ga15": [5.1, 1.32, 7.81], "In16": [8.35, 1.69, 8.32], "In18": [6.72, 4.58, 12.19], "In19": [7.29, 10.35, 10.36], "In20": [4.04, 6.76, 1.81], "In21": [1.23, 0.91, 2.06], "In23": [8.98, 1.97, 2.43], "In24": [7.49, 4.72, 8.96], "In25": [10.83, 9.63, 10.47], "In26": [1.0, 8.25, 2.43], "In29": [4.26, 4.35, -1.37], "In30": [4.35, 2.86, 2.84], "O31": [9.39, 8.04, 10.27], "O32": [3.52, 2.64, 10.69], "O33": [10.8, 4.96, 7.44], "O34": [7.98, 0.44, 1.47], "O35": [8.99, 3.92, 1.73], "O37": [6.16, 3.79, 10.33], "O38": [8.79, 0.41, 6.73], "O40": [5.05, 7.3, 3.85], "O41": [9.11, 10.7, 9.39], "O42": [10.72, 9.9, 1.6], "O43": [1.44, 2.33, 8.34], "O44": [3.88, 7.85, 7.1], "O45": [4.63, 4.87, 2.51], "O46": [3.74, 9.46, 5.1], "O47": [2.26, 10.9, 0.22], "O48": [7.75, 8.39, 1.63], "O49": [5.49, 3.53, 4.68], "O50": [3.18, 5.12, 5.36], "O53": [8.46, 4.4, 5.13], "O54": [6.18, 2.62, 1.76], "O55": [2.24, 6.67, 2.8], "O56": [0.38, 5.73, -0.66], "O57": [0.14, 4.78, 4.46], "O58": [3.52, 8.36, 9.97], "O59": [3.12, 5.65, 11.07], "O60": [10.73, 1.62, 3.61], "O62": [0.65, 7.96, 4.71], "O63": [8.32, 5.72, 10.89], "O64": [6.45, 1.12, 9.12], "O65": [1.27, 7.51, 8.5], "O66": [5.83, 6.69, 0.53], "O67": [-0.34, 1.84, 0.9], "O68": [4.32, 0.87, 2.86], "O69": [2.22, 2.91, 2.38], "O72": [7.54, 3.33, 7.29], "O74": [10.48, 2.42, 6.23], "O75": [2.59, 5.13, 8.55], "O76": [0.94, 10.27, 8.8], "O77": [4.44, 3.06, 7.74], "O78": [8.9, 3.21, 9.6], "O79": [7.09, 5.63, 3.04], "O80": [0.6, 0.04, 6.13], "O81": [6.81, 8.44, 9.58], "O83": [2.35, 2.28, 5.32], "O84": [6.16, 9.78, 3.58], "O85": [8.55, 7.15, 4.59], "O86": [10.24, 6.79, 2.14], "O88": [4.0, 8.85, 1.79], "O89": [1.04, 7.97, 0.31], "O90": [5.38, 10.77, 0.23], "Zn92": [10.38, 6.84, 8.02], "Zn93": [1.71, 6.07, 4.52], "Zn94": [1.16, 3.15, 4.01], "Zn95": [2.22, 4.0, 0.75], "Zn96": [10.26, 10.13, 7.65], "Zn97": [5.13, 7.34, 9.72], "Zn98": [3.87, 3.27, 5.9], "Zn100": [1.79, 9.59, 5.04], "Zn102": [6.17, 0.49, 2.25], "Zn103": [2.44, 1.23, 9.63], "Zn104": [5.47, 2.06, -0.06], "Zn105": [6.85, 7.82, 3.21], "N106": [0.61, 4.21, 10.5]}}, {"charge": "−2", "unpaired_electrons": 1, "carriers": "on or beside the defect", "formation_energy_in_hse06_ev": 8.82, "formation_energy_in_r2scan_ev": 6.63, "correction_included_in_hse06_ev": 0.23, "bonds_of_the_added_N": "Ga at 1.86, Zn at 1.92, Ga at 1.93 Å", "atoms_with_most_spin": [{"atom": "N106", "spin": 0.82}, {"atom": "O56", "spin": 0.11, "from_the_added_atom_angstrom": 2.3, "bonds": "Ga at 1.84, Ga at 1.98, Zn at 2.07, Ga at 2.10 Å"}], "unpaired_electrons_tried_in_either_method": [1], "starts": {"HSE06": 1, "r²SCAN": 27}, "largest_force_ev_per_angstrom": 0.015, "relaxed_positions_of_atoms_that_moved_over_0.15_angstrom": {"Ga1": [5.43, 5.42, 4.16], "Ga2": [9.88, 0.9, 5.2], "Ga3": [9.99, 3.2, 11.12], "Ga4": [4.02, -0.84, 3.51], "Ga5": [3.77, 9.9, 0.33], "Ga6": [1.92, 6.77, 9.93], "Ga8": [7.54, 7.54, 0.13], "Ga10": [1.27, 1.74, 6.73], "Ga11": [0.93, 4.22, 8.78], "Ga12": [-0.74, 6.79, 0.2], "Ga13": [7.04, 2.88, 5.57], "Ga14": [5.05, 8.12, 5.64], "Ga15": [5.12, 1.39, 7.84], "In16": [8.4, 1.73, 8.32], "In17": [2.71, 9.22, 8.19], "In18": [6.73, 4.6, 12.19], "In19": [7.32, 10.35, 10.35], "In20": [4.05, 6.79, 1.78], "In21": [1.21, 0.9, 2.11], "In23": [8.9, 1.96, 2.47], "In24": [7.51, 4.74, 8.98], "In25": [10.82, 9.71, 10.53], "In26": [1.01, 8.2, 2.37], "In28": [3.95, 5.89, 7.15], "In29": [4.25, 4.38, -1.34], "In30": [4.41, 2.83, 2.87], "O31": [9.31, 8.19, 10.44], "O32": [3.6, 2.66, 10.75], "O33": [10.9, 4.96, 7.31], "O34": [7.96, 0.38, 1.49], "O35": [8.98, 3.89, 1.72], "O37": [6.18, 3.8, 10.35], "O38": [8.81, 0.4, 6.75], "O39": [3.64, 0.4, 8.32], "O40": [5.04, 7.29, 3.86], "O41": [9.13, 10.75, 9.39], "O42": [10.74, 9.85, 1.67], "O43": [1.43, 2.44, 8.37], "O44": [4.08, 7.92, 7.23], "O45": [4.6, 4.86, 2.51], "O46": [3.72, 9.4, 5.15], "O47": [2.27, 10.97, 0.27], "O48": [7.73, 8.34, 1.74], "O49": [5.47, 3.54, 4.71], "O50": [3.18, 5.18, 5.39], "O53": [8.46, 4.38, 5.1], "O54": [6.24, 2.62, 1.8], "O55": [2.26, 6.67, 2.82], "O56": [0.17, 6.0, -1.18], "O57": [0.13, 4.77, 4.4], "O58": [3.57, 8.46, 9.99], "O59": [3.07, 5.7, 11.07], "O60": [10.71, 1.63, 3.64], "O61": [8.33, 6.26, 7.83], "O62": [0.63, 7.94, 4.7], "O63": [8.29, 5.76, 10.87], "O64": [6.48, 1.16, 9.13], "O65": [1.45, 7.6, 8.3], "O66": [5.82, 6.71, 0.54], "O67": [-0.45, 1.69, 0.95], "O68": [4.37, 0.85, 2.92], "O69": [2.27, 2.87, 2.45], "O72": [7.55, 3.35, 7.3], "O74": [10.45, 2.41, 6.25], "O75": [2.57, 5.17, 8.6], "O76": [0.95, 10.33, 8.86], "O77": [4.47, 3.13, 7.76], "O78": [8.97, 3.24, 9.61], "O79": [7.08, 5.61, 3.06], "O80": [0.63, 0.06, 6.17], "O81": [6.82, 8.45, 9.59], "O83": [2.34, 2.32, 5.38], "O84": [6.14, 9.75, 3.66], "O85": [8.58, 7.12, 4.59], "O86": [10.3, 6.7, 2.0], "O88": [4.01, 8.88, 1.82], "O89": [1.07, 7.99, 0.24], "O90": [5.41, 10.79, 0.25], "Zn92": [10.5, 6.8, 7.97], "Zn93": [1.69, 6.08, 4.53], "Zn94": [1.17, 3.13, 4.04], "Zn95": [2.33, 4.05, 0.87], "Zn96": [10.3, 10.12, 7.68], "Zn97": [5.13, 7.39, 9.7], "Zn98": [3.84, 3.33, 5.94], "Zn100": [1.76, 9.56, 5.06], "Zn102": [6.16, 0.39, 2.26], "Zn103": [2.4, 1.34, 9.68], "Zn104": [5.52, 2.08, -0.03], "Zn105": [6.86, 7.8, 3.31], "N106": [0.77, 3.82, 10.66]}}, {"charge": "−3", "unpaired_electrons": 0, "formation_energy_in_hse06_ev": 11.72, "formation_energy_in_r2scan_ev": 8.71, "correction_included_in_hse06_ev": 0.67, "bonds_of_the_added_N": "Ga at 1.84, Zn at 1.91, Ga at 1.91, Zn at 2.06 Å", "unpaired_electrons_tried_in_either_method": [0], "starts": {"HSE06": 1, "r²SCAN": 16}, "largest_force_ev_per_angstrom": 0.043, "relaxed_positions_of_atoms_that_moved_over_0.15_angstrom": {"Ga1": [5.46, 5.35, 4.16], "Ga2": [9.83, 0.94, 5.14], "Ga3": [10.12, 3.09, 11.07], "Ga4": [3.85, -0.72, 3.45], "Ga5": [3.71, 9.96, 0.27], "Ga6": [1.9, 6.76, 9.93], "Ga8": [7.55, 7.55, 0.13], "Ga9": [10.15, 4.14, 5.93], "Ga10": [1.34, 1.69, 6.61], "Ga11": [0.98, 4.18, 8.79], "Ga12": [-0.75, 6.74, 0.2], "Ga13": [7.03, 2.87, 5.56], "Ga15": [5.06, 1.39, 7.84], "In16": [8.38, 1.73, 8.32], "In17": [2.7, 9.24, 8.16], "In18": [6.79, 4.65, 12.16], "In19": [7.27, 10.34, 10.32], "In20": [4.07, 6.81, 1.83], "In21": [1.05, 0.93, 2.1], "In23": [8.66, 2.02, 2.39], "In24": [7.56, 4.74, 8.97], "In25": [10.75, 9.66, 10.54], "In26": [0.98, 8.18, 2.37], "In27": [9.27, 5.43, 3.28], "In29": [4.27, 4.38, -1.26], "In30": [4.37, 2.83, 2.46], "O31": [9.3, 8.13, 10.42], "O32": [3.9, 2.83, 11.17], "O33": [10.92, 4.96, 7.33], "O34": [7.89, 0.28, 1.47], "O35": [9.15, 3.92, 1.68], "O37": [6.26, 3.84, 10.31], "O38": [8.81, 0.42, 6.73], "O39": [3.63, 0.35, 8.2], "O40": [5.05, 7.22, 3.86], "O41": [9.07, 10.71, 9.35], "O42": [10.7, 9.79, 1.68], "O43": [1.66, 2.51, 8.14], "O44": [3.94, 7.85, 7.09], "O45": [4.65, 4.86, 2.49], "O46": [3.71, 9.44, 5.07], "O47": [2.22, 11.04, 0.3], "O48": [7.76, 8.28, 1.76], "O49": [5.51, 3.51, 4.68], "O50": [3.21, 5.12, 5.4], "O52": [1.94, 10.09, 3.19], "O53": [8.53, 4.35, 5.09], "O54": [6.5, 2.67, 1.78], "O55": [2.3, 6.74, 2.89], "O56": [0.19, 5.93, -1.15], "O57": [0.19, 4.77, 4.42], "O58": [3.57, 8.5, 9.96], "O59": [3.02, 5.73, 11.13], "O60": [10.62, 1.68, 3.6], "O61": [8.35, 6.26, 7.83], "O62": [0.63, 7.92, 4.72], "O63": [8.29, 5.77, 10.87], "O64": [6.46, 1.17, 9.13], "O65": [1.36, 7.69, 8.37], "O66": [5.81, 6.73, 0.56], "O67": [-0.65, 1.55, 0.94], "O68": [4.51, 0.9, 2.98], "O69": [2.18, 2.87, 2.4], "O72": [7.59, 3.36, 7.28], "O74": [10.5, 2.38, 6.21], "O76": [0.88, 10.43, 8.93], "O77": [4.5, 3.17, 7.77], "O78": [9.0, 3.22, 9.6], "O79": [7.14, 5.58, 3.07], "O80": [0.64, 0.02, 6.18], "O81": [6.8, 8.44, 9.59], "O83": [2.4, 2.23, 5.25], "O84": [6.23, 9.64, 3.71], "O85": [8.61, 7.1, 4.6], "O86": [10.33, 6.66, 2.0], "O88": [3.99, 8.95, 1.8], "O89": [1.06, 8.0, 0.24], "O90": [5.38, 10.8, 0.24], "Zn92": [10.48, 6.78, 8.02], "Zn93": [1.74, 6.07, 4.57], "Zn94": [1.17, 3.12, 4.01], "Zn95": [2.21, 4.07, 0.81], "Zn96": [10.29, 10.14, 7.66], "Zn97": [5.1, 7.38, 9.73], "Zn98": [3.89, 3.25, 5.85], "Zn99": [8.94, 9.61, 2.36], "Zn100": [1.75, 9.51, 5.07], "Zn101": [7.74, 5.96, 6.01], "Zn102": [6.14, 0.11, 2.26], "Zn103": [1.72, 1.5, 9.84], "Zn104": [5.72, 2.1, -0.05], "Zn105": [6.92, 7.72, 3.36], "N106": [0.94, 3.3, 10.48]}}]}